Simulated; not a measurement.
{"formula": "Tm6WO12", "space_group": "R-3", "property": "refractive index and optical absorption", "method": {"name": "r²SCAN by independent particles, moved to HSE06's gap, without excitons, local fields, phonons or spin–orbit coupling", "program": "our DFT code", "known_error": "We have no test with 4f electrons held in the core, and in our tests on 54 other crystals with direct gaps over 1.2 eV, it missed the refractive index measured below the gap by 3% on average."}, "notes": ["If p, d or f levels of W form a band edge, spin–orbit coupling mixes them, which can brighten a weak or forbidden transition, though not one that parity forbids. The 4f electrons of Tm are held in the core, so every transition from or to them is missing, and the real crystal can absorb light below these onsets.", "The onsets share the error of HSE06's gap. In our tests on 35 oxides of early transition metals to which it gave over 4 eV, HSE06's gap was always wider than the measured one, mostly an edge of absorption, by 1.0 eV on average.", "Coordinates of k are in the reciprocal axes of the conventional cell.", "The remaining notes are on the crystal's structure and ground state.", "Tm is calculated as trivalent, with its 4f electrons held in the core, so their moment and levels are left out. Its PAW file is pslibrary's, regenerated with an added f projector that was set by agreement with VASP.", "Tm's empty 4f level may really lie below the conduction band, and narrow the gap.", "The gap in r²SCAN is usually too narrow, unless a real 4f level lies inside it.", "With spin–orbit coupling a gap in r²SCAN is usually too narrow, so it needn't be nearer the real one than the gap without.", "The ground state's values with spin–orbit coupling are our DFT code's without it, plus the changes that VASP finds in r²SCAN, since our DFT code can't add it with our PAW files that hold 4f electrons in the core."], "caution": "Some of these results are doubtful; see the notes after them.", "values": {"refractive_index_at_long_wavelengths": 2.01, "electronic_permittivity": 4.05, "refractive_index_at_589_nm": 2.06, "refractive_index_at_589_nm_by_polarisation": {"across c": 2.07, "along c": 2.03}, "birefringence_at_long_wavelengths": 0.039, "birefringence_at_589_nm": 0.041, "abbe_number": 32, "onset_of_direct_absorption_at_1_per_μm_eV": 4.55, "onset_above_band_gap_eV": 0.08, "onset_of_direct_absorption_at_10_per_μm_eV": 5.09, "direct_absorption_at_589_nm_per_μm": 0, "efficiency_of_an_ideal_solar_cell_0.5_μm_thick_by_direct_absorption_percent": 0.0}, "structure": {"cell": {"a": 9.602, "c": 9.141}, "sites": [["Tm", "18f", 0.0402, 0.2539, 0.6424], ["W", "3a", 0, 0, 0], ["O", "18f", 0.031, 0.2218, 0.399], ["O", "18f", 0.0354, 0.1844, 0.8859]], "relaxed_in": "r²SCAN", "starting_structure": "a calculated one from the Alexandria database"}, "ground_state": {"method": "r²SCAN", "program": "our DFT code", "energy_above_hull_meV_per_atom": 0, "magnetic_order_without_4f_moments": "none"}, "notes_on_the_results": {"notes": ["Every transition is moved up by 1.08 eV, which makes the least direct gap 4.55 eV, as in HSE06. The band gap in HSE06 is 4.47 eV, and without phonons nothing is absorbed between the two.", "The transition across r²SCAN's least direct gap, at a point near k = (0.55, 0.33, 0.07), is weak: its Kane energy 2|p|²/m is 0.03 eV, as a mean over polarisations (0.04 across c and 0.00 along c). No transition at that point up to 3.0 eV higher has a mean Kane energy of 1 eV.", "Up to 12 eV, the mean ε₂, smoothed by 0.1 eV, has peaks of 4.4 at 5.5 eV, 4.7 at 9.4 eV and 5.6 at 10.3 eV.", "Spin–orbit coupling, which is left out, narrows the least direct gap by an estimated 0.11 eV, and may move the onsets by as much.", "The remaining notes are on the crystal's structure and ground state.", "The ground state's band edges weren't searched for again with spin–orbit coupling, so its gap with that may be too wide."]}, "run_times": {"this_property": ["Our DFT code, HSE06 single point with band energies (19 atoms, 3×3×3 k-mesh, bands at 6 k-points): 2.2 min on 16 vCPUs (Intel Xeon).", "Our DFT code, r²SCAN single point with independent-particle optics (19 atoms, 81 k-points, 165 bands, k·p interpolation between the k-points): 2.0 min on 4 vCPUs (Intel Xeon).", "Our DFT code, r²SCAN single point with independent-particle optics (19 atoms, 81 k-points, 1 k-point for the optics, 65 empty bands): 31 s on 4 vCPUs (Intel Xeon).", "Together these used 45 vCPU-minutes."]}}